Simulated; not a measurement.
{"formula": "V2Ir2Pd", "space_group": "P4/mbm", "property": "magnetic ground state among collinear orders", "method": {"name": "r²SCAN", "program": "dft", "known_error": "On metals of V to Ni other than oxides and halides in our tests, it told rightly whether a magnet has a net moment or is an antiferromagnet in 82 of 96, made strong magnets' net moments 14% too large on average, and gave moments to 13 of 22 that have no magnetic order. Its competing phases and elements may have used any of our builds. Put on one zero, their energies agreed within 0.13 meV per atom in nine of ten, but about one magnetic run in fifty ended in another state."}, "notes": ["The values leave out spin–orbit coupling."], "structure": {"cell": {"a": 7.21, "c": 2.785}, "sites": [["V", "4g", 0.1628, 0.6628, 0], ["Ir", "4h", 0.3643, 0.8643, 0.5], ["Pd", "2b", 0, 0, 0.5]], "relaxed_in": "r²SCAN", "starting_structure": "a calculated one from the Alexandria database"}, "values": {"magnetic_order": "none", "kind_of_order_is_decided_in_this_method": true, "net_moment_μB_per_formula_unit": 0.0}, "ground_state": {"method": "r²SCAN", "program": "dft", "energy_above_hull_meV_per_atom": 100}, "notes_on_the_results": {"notes": ["No lower state came from starting with parallel or opposed spins."]}}